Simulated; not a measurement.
{"formula": "Tb2Sn2O7", "space_group": "Fd-3m", "property": "surface energy and band edges", "of": {"face": "(3 1 1)", "terminations": ["O, with half a plane of O at 0.90 Å, 2 Tb (out of Tb3Sn) at 1.18 Å, 2 O at 1.45 Å, O at 1.93 Å and O at 2.36 Å beneath it as cut", "2 O, with TbSn (out of Tb3Sn) at 1.06 Å, half a plane of O at 1.33 Å, O at 1.81 Å, 2 O at 2.12 Å and TbSn3O2 at 2.63 Å beneath it as cut"]}, "method": {"name": "r²SCAN on a slab", "program": "our DFT code"}, "notes": ["The cut isn't flat, but goes round some atoms.", "The cut breaks 15.6 Tb–O (2.26 to 2.50 Å) and 7.8 Sn–O (2.05 Å) bonds per nm², for the two new faces together.", "The slab's two sides differ, so its energy and stress are their means, and any pair of numbers is in the order of the terminations.", "The slab is bare and stoichiometric. A learned potential (PET-OMat) chose its cut.", "The values leave out spin–orbit coupling.", "The remaining notes are on the crystal's structure and ground state.", "Tb is calculated as trivalent, with its 4f electrons held in the core, so their moment and levels are left out. Its PAW file is pslibrary's, regenerated with an added f projector that was set by agreement with VASP.", "Tb's filled 4f level can really lie above the anions' bands, and narrow the gap greatly.", "The gap in r²SCAN is usually too narrow, unless a real 4f level lies inside it.", "The ground state's values with spin–orbit coupling are our DFT code's without it, plus the changes that VASP finds in r²SCAN, since our DFT code can't add it with our PAW files that hold 4f electrons in the core."], "caution": "Some of these results are doubtful; see the notes after them.", "values": {"mean_surface_energy_J_per_m2": null, "ionisation_energy_eV": null, "electron_affinity_eV": null}, "structure": {"origin_choice": 2, "cell": {"a": 10.417}, "sites": [["Tb", "16c", 0, 0, 0], ["Sn", "16d", 0.5, 0.5, 0.5], ["O", "8a", 0.125, 0.125, 0.125], ["O", "48f", 0.4128, 0.125, 0.125]], "relaxed_in": "r²SCAN", "starting_structure": "a calculated one from the Materials Project", "slab": {"atoms": 132, "thickness_A": 18.8, "surface_cell": {"a": 7.37, "b": 12.76, "gamma": 106.8}}}, "ground_state": {"method": "r²SCAN", "program": "our DFT code", "energy_above_hull_meV_per_atom": 0, "magnetic_order_without_4f_moments": "none"}, "notes_on_the_results": {"notes": ["As cut, the slab has an electric field inside, from a polar cut or from charge that passes between its sides, and it wasn't relaxed. Another termination of this face needn't have one. Such a field tilts a slab's levels, and makes its energy depend on its thickness. So its figures are unreliable, and none is given as a value."], "on_the_method": {"known_error": "None applies, since it gives no value."}}, "run_times": {"this_property": ["The learned potential PET-OMat, first guess at the structure, which DFT may not use (22 atoms): 12 s on 4 vCPUs (AMD EPYC).", "The learned potential PET-OMat, screening and relaxations of candidate slabs, 6 runs: from 64 s (at most 128 atoms, 1 face) to 4.2 min (at most 128 atoms, 7 faces) on 16 vCPUs, summing to 15 min.", "Our DFT code, r²SCAN single point, 25 runs: from 17 s (66 atoms, 6 k-points, cell with vacuum) to 25 min (176 atoms, 32 k-points, cell with vacuum) on 16 vCPUs, summing to 2.0 h.", "Our DFT code, r²SCAN single point, 4 runs: from 11 s (22 atoms, 36 k-points) to 24 s (44 atoms, 24 k-points) on 4 vCPUs (AMD EPYC), summing to 72 s.", "Our DFT code, r²SCAN single point, 2 runs (22 atoms): 19 s (42 k-points) and 7.2 min (896 k-points) on 4 vCPUs (Intel Xeon).", "Our DFT code, r²SCAN relaxation in a fixed cell, 3 runs (cell with vacuum): from 41 s (66 atoms, 6 k-points, 5 steps) to 2.3 min (110 atoms, 20 k-points, 7 steps) on 16 vCPUs (AMD EPYC), summing to 3.9 min.", "Our DFT code, HSE06 single point, 2 runs: 18 s (22 atoms, 16 k-points) and 2.0 h (66 atoms, 6 k-points, cell with vacuum) on 16 vCPUs (AMD EPYC).", "Our DFT code, r²SCAN single point with band energies, 2 runs (22 atoms, bands at 1 k-point): 6 s (16 k-points) and 6 s (3×3×3 k-mesh) on 4 vCPUs (AMD EPYC).", "Together these used 71 vCPU-hours.", "These runs were for 8 cuts of its faces together."]}}